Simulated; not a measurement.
{"series": "A free film of tetragonal (P4₂/nmc) ZrO2 with (110) faces, 6 layers of cations thick, at its crystal's own lattice, with n × (O replaced by 2 F) on each face of the cell", "what_changes": "the number n", "about": "These values are gathered from the members' own records, and the series may have further members that aren't given here. A pair of members is compared in the methods that have both. The methods disagree on it if two put it in opposite orders, each by more than any stated margin, and it's otherwise too close to tell if one is within that margin. Signs are counted likewise. A percentage is null where the mean size is within the margin. Agreement between methods doesn't show that they're right.", "quantities": [{"quantity": "the mean surface energy of its two faces, against free HF and H2O at 0 K, in J/m²", "methods_and_checks": ["Single points, in VASP unless another code is named, on r²SCAN+rVV10 structures that the learned potential PET-MAD searched, at 0 K with static nuclei. One-shot HSE06 is HSE06's energy and levels on r²SCAN+rVV10's orbitals, without self-consistency. It hasn't been checked against measurements. A search with twice the effort, from another seed, found a lower form, by over 0.02 J/m², in 3 of 34 films with an ending or moved ions that keep their phase. The largest gain was 0.09 J/m², or 8% of their mean surface energy. The records give the forms so found, but a film with no such start may have missed as much."], "members": [{"member": "n = 1", "note": "A film that we count as having left this phase is 0.61 J/m² lower in r²SCAN+rVV10. Any faces with which it leaves its phase are passed over, so its faces needn't be those that it has at other thicknesses. The bare film that its change counts from is only metastable, 0.54 J/m² over one that has left the phase, in r²SCAN+rVV10.", "r²SCAN+rVV10": 0.478, "r²SCAN": 0.272, "PBEsol": 0.333, "LDA": 0.417, "one-shot HSE06": 0.273, "HSE06": 0.269}, {"member": "n = 2", "note": "A film that we count as having left this phase is 0.14 J/m² lower in r²SCAN+rVV10. Any faces with which it leaves its phase are passed over, so its faces needn't be those that it has at other thicknesses. The bare film that its change counts from is only metastable, 0.54 J/m² over one that has left the phase, in r²SCAN+rVV10.", "r²SCAN+rVV10": -1.321, "r²SCAN": -1.47, "PBEsol": -1.233, "LDA": -1.383, "one-shot HSE06": -1.355, "HSE06": -1.357}], "agreement": {"margin": 0.02, "all methods": {"on_each_member's_sign": {"agree": 2, "disagree": 0}, "on_each_pair's_order": {"agree": 1, "disagree": 0}}, "r²SCAN against r²SCAN+rVV10": {"on_each_member's_sign": {"agree": 2, "disagree": 0}, "on_each_pair's_order": {"agree": 1, "disagree": 0}, "mean_difference": -0.177, "mean_absolute_difference_as_percent_of_the_mean_size": 19.7, "mean_absolute_difference_in_changes_between_members_as_percent_of_their_mean_size": 3.2}, "PBEsol against r²SCAN+rVV10": {"on_each_member's_sign": {"agree": 2, "disagree": 0}, "on_each_pair's_order": {"agree": 1, "disagree": 0}, "mean_difference": -0.0285, "mean_absolute_difference_as_percent_of_the_mean_size": 13.0, "mean_absolute_difference_in_changes_between_members_as_percent_of_their_mean_size": 13.0}, "LDA against r²SCAN+rVV10": {"on_each_member's_sign": {"agree": 2, "disagree": 0}, "on_each_pair's_order": {"agree": 1, "disagree": 0}, "mean_difference": -0.0615, "mean_absolute_difference_as_percent_of_the_mean_size": 6.8, "mean_absolute_difference_in_changes_between_members_as_percent_of_their_mean_size": 0.1}, "one-shot HSE06 against r²SCAN+rVV10": {"on_each_member's_sign": {"agree": 2, "disagree": 0}, "on_each_pair's_order": {"agree": 1, "disagree": 0}, "mean_difference": -0.119, "mean_absolute_difference_as_percent_of_the_mean_size": 13.3, "mean_absolute_difference_in_changes_between_members_as_percent_of_their_mean_size": 9.5}, "HSE06 against r²SCAN+rVV10": {"on_each_member's_sign": {"agree": 2, "disagree": 0}, "on_each_pair's_order": {"agree": 1, "disagree": 0}, "mean_difference": -0.122, "mean_absolute_difference_as_percent_of_the_mean_size": 13.6, "mean_absolute_difference_in_changes_between_members_as_percent_of_their_mean_size": 9.6}}}, {"quantity": "the film's energy over the compound's usual crystal, against free HF and H2O at 0 K, in meV per cation", "methods_and_checks": ["Single points, in VASP unless another code is named, on r²SCAN+rVV10 structures that the learned potential PET-MAD searched, at 0 K with static nuclei. One-shot HSE06 is HSE06's energy and levels on r²SCAN+rVV10's orbitals, without self-consistency. It hasn't been checked against measurements. A search with twice the effort, from another seed, found a lower form, by over 0.02 J/m², in 3 of 34 films with an ending or moved ions that keep their phase. The largest gain was 0.09 J/m², or 8% of their mean surface energy. The records give the forms so found, but a film with no such start may have missed as much."], "members": [{"member": "n = 1", "note": "A film that we count as having left this phase is 0.61 J/m² lower in r²SCAN+rVV10. Any faces with which it leaves its phase are passed over, so its faces needn't be those that it has at other thicknesses. The bare film that its change counts from is only metastable, 0.54 J/m² over one that has left the phase, in r²SCAN+rVV10.", "r²SCAN+rVV10": 192.5, "r²SCAN": 154.7, "PBEsol": 170.2, "LDA": 169.4, "one-shot HSE06": 171.7, "HSE06": 169.3}, {"member": "n = 2", "note": "A film that we count as having left this phase is 0.14 J/m² lower in r²SCAN+rVV10. Any faces with which it leaves its phase are passed over, so its faces needn't be those that it has at other thicknesses. The bare film that its change counts from is only metastable, 0.54 J/m² over one that has left the phase, in r²SCAN+rVV10.", "r²SCAN+rVV10": -302.7, "r²SCAN": -324.9, "PBEsol": -260.6, "LDA": -325.8, "one-shot HSE06": -276.4, "HSE06": -278.2}], "agreement": {"margin": 3.0, "all methods": {"on_each_member's_sign": {"agree": 2, "disagree": 0}, "on_each_pair's_order": {"agree": 1, "disagree": 0}}, "r²SCAN against r²SCAN+rVV10": {"on_each_member's_sign": {"agree": 2, "disagree": 0}, "on_each_pair's_order": {"agree": 1, "disagree": 0}, "mean_difference": -30.0, "mean_absolute_difference_as_percent_of_the_mean_size": 12.1, "mean_absolute_difference_in_changes_between_members_as_percent_of_their_mean_size": 3.2}, "PBEsol against r²SCAN+rVV10": {"on_each_member's_sign": {"agree": 2, "disagree": 0}, "on_each_pair's_order": {"agree": 1, "disagree": 0}, "mean_difference": 9.9, "mean_absolute_difference_as_percent_of_the_mean_size": 13.0, "mean_absolute_difference_in_changes_between_members_as_percent_of_their_mean_size": 13.0}, "LDA against r²SCAN+rVV10": {"on_each_member's_sign": {"agree": 2, "disagree": 0}, "on_each_pair's_order": {"agree": 1, "disagree": 0}, "mean_difference": -23.1, "mean_absolute_difference_as_percent_of_the_mean_size": 9.3, "mean_absolute_difference_in_changes_between_members_as_percent_of_their_mean_size": 0.0}, "one-shot HSE06 against r²SCAN+rVV10": {"on_each_member's_sign": {"agree": 2, "disagree": 0}, "on_each_pair's_order": {"agree": 1, "disagree": 0}, "mean_difference": 2.75, "mean_absolute_difference_as_percent_of_the_mean_size": 9.5, "mean_absolute_difference_in_changes_between_members_as_percent_of_their_mean_size": 9.5}, "HSE06 against r²SCAN+rVV10": {"on_each_member's_sign": {"agree": 2, "disagree": 0}, "on_each_pair's_order": {"agree": 1, "disagree": 0}, "mean_difference": 0.65, "mean_absolute_difference_as_percent_of_the_mean_size": 9.6, "mean_absolute_difference_in_changes_between_members_as_percent_of_their_mean_size": 9.6}}}, {"quantity": "the film's gap, in eV", "methods_and_checks": ["Single points, in VASP unless another code is named, on r²SCAN+rVV10 structures that the learned potential PET-MAD searched, at 0 K with static nuclei. One-shot HSE06 is HSE06's energy and levels on r²SCAN+rVV10's orbitals, without self-consistency. The crystals' ionisation energies in HSE06, one-shot or self-consistent, against 9 from photoemission on oxides and GaN: 7% off on average (our mark is 10%), and 3 are too large in size; the changes between them are 71% off (mark 50%), and 24 of 27 go the right way. This missed our marks. A search with twice the effort, from another seed, found a lower form, by over 0.02 J/m², in 3 of 34 films with an ending or moved ions that keep their phase. The largest gain was 0.09 J/m², or 8% of their mean surface energy. The records give the forms so found, but a film with no such start may have missed as much. One-shot gaps are wider than self-consistent ones by 10% in TiO2, 32% in CeO2, and within 5% of them in our other compounds that had both."], "members": [{"member": "n = 1", "note": "A film that we count as having left this phase is 0.61 J/m² lower in r²SCAN+rVV10. Any faces with which it leaves its phase are passed over, so its faces needn't be those that it has at other thicknesses. The bare film that its change counts from is only metastable, 0.54 J/m² over one that has left the phase, in r²SCAN+rVV10.", "r²SCAN+rVV10": 4.38, "one-shot HSE06": 5.61, "HSE06": 5.51}, {"member": "n = 2", "note": "A film that we count as having left this phase is 0.14 J/m² lower in r²SCAN+rVV10. Any faces with which it leaves its phase are passed over, so its faces needn't be those that it has at other thicknesses. The bare film that its change counts from is only metastable, 0.54 J/m² over one that has left the phase, in r²SCAN+rVV10.", "r²SCAN+rVV10": 4.61, "one-shot HSE06": 5.87, "HSE06": 5.76}], "agreement": {"margin": 0.05, "all methods": {"on_each_member's_sign": {"agree": 2, "disagree": 0}, "on_each_pair's_order": {"agree": 1, "disagree": 0}}, "one-shot HSE06 against r²SCAN+rVV10": {"on_each_member's_sign": {"agree": 2, "disagree": 0}, "on_each_pair's_order": {"agree": 1, "disagree": 0}, "mean_difference": 1.25, "mean_absolute_difference_as_percent_of_the_mean_size": 27.7, "mean_absolute_difference_in_changes_between_members_as_percent_of_their_mean_size": 13.0}, "HSE06 against r²SCAN+rVV10": {"on_each_member's_sign": {"agree": 2, "disagree": 0}, "on_each_pair's_order": {"agree": 1, "disagree": 0}, "mean_difference": 1.14, "mean_absolute_difference_as_percent_of_the_mean_size": 25.4, "mean_absolute_difference_in_changes_between_members_as_percent_of_their_mean_size": 8.7}}}, {"quantity": "the crystal's ionisation energy through the film's faces, as their mean, in eV", "methods_and_checks": ["Single points, in VASP unless another code is named, on r²SCAN+rVV10 structures that the learned potential PET-MAD searched, at 0 K with static nuclei. One-shot HSE06 is HSE06's energy and levels on r²SCAN+rVV10's orbitals, without self-consistency. The crystals' ionisation energies in HSE06, one-shot or self-consistent, against 9 from photoemission on oxides and GaN: 7% off on average (our mark is 10%), and 3 are too large in size; the changes between them are 71% off (mark 50%), and 24 of 27 go the right way. This missed our marks. A search with twice the effort, from another seed, found a lower form, by over 0.02 J/m², in 3 of 34 films with an ending or moved ions that keep their phase. The largest gain was 0.09 J/m², or 8% of their mean surface energy. The records give the forms so found, but a film with no such start may have missed as much. One-shot gaps are wider than self-consistent ones by 10% in TiO2, 32% in CeO2, and within 5% of them in our other compounds that had both."], "members": [{"member": "n = 1", "note": "A film that we count as having left this phase is 0.61 J/m² lower in r²SCAN+rVV10. Any faces with which it leaves its phase are passed over, so its faces needn't be those that it has at other thicknesses. The bare film that its change counts from is only metastable, 0.54 J/m² over one that has left the phase, in r²SCAN+rVV10.", "r²SCAN+rVV10": 8.51, "one-shot HSE06": 9.23, "HSE06": 9.29}, {"member": "n = 2", "note": "A film that we count as having left this phase is 0.14 J/m² lower in r²SCAN+rVV10. Any faces with which it leaves its phase are passed over, so its faces needn't be those that it has at other thicknesses. The bare film that its change counts from is only metastable, 0.54 J/m² over one that has left the phase, in r²SCAN+rVV10.", "r²SCAN+rVV10": 8.24, "one-shot HSE06": 8.97, "HSE06": 9.01}], "agreement": {"margin": 0.05, "all methods": {"on_each_member's_sign": {"agree": 2, "disagree": 0}, "on_each_pair's_order": {"agree": 1, "disagree": 0}}, "one-shot HSE06 against r²SCAN+rVV10": {"on_each_member's_sign": {"agree": 2, "disagree": 0}, "on_each_pair's_order": {"agree": 1, "disagree": 0}, "mean_difference": 0.725, "mean_absolute_difference_as_percent_of_the_mean_size": 8.7, "mean_absolute_difference_in_changes_between_members_as_percent_of_their_mean_size": 3.7}, "HSE06 against r²SCAN+rVV10": {"on_each_member's_sign": {"agree": 2, "disagree": 0}, "on_each_pair's_order": {"agree": 1, "disagree": 0}, "mean_difference": 0.775, "mean_absolute_difference_as_percent_of_the_mean_size": 9.3, "mean_absolute_difference_in_changes_between_members_as_percent_of_their_mean_size": 3.7}}}, {"quantity": "the energy of the change from the bare film, against free HF and H2O at 0 K, in eV for each (O replaced by 2 F)", "methods_and_checks": ["Single points, in VASP unless another code is named, on r²SCAN+rVV10 structures that the learned potential PET-MAD searched, at 0 K with static nuclei. One-shot HSE06 is HSE06's energy and levels on r²SCAN+rVV10's orbitals, without self-consistency. It hasn't been checked against measurements. A search with twice the effort, from another seed, found a lower form, by over 0.02 J/m², in 3 of 34 films with an ending or moved ions that keep their phase. The largest gain was 0.09 J/m², or 8% of their mean surface energy. The records give the forms so found, but a film with no such start may have missed as much."], "members": [{"member": "n = 1", "note": "A film that we count as having left this phase is 0.61 J/m² lower in r²SCAN+rVV10. Any faces with which it leaves its phase are passed over, so its faces needn't be those that it has at other thicknesses. The bare film that its change counts from is only metastable, 0.54 J/m² over one that has left the phase, in r²SCAN+rVV10.", "r²SCAN+rVV10": -2.739, "r²SCAN": -2.645, "PBEsol": -2.464, "LDA": -2.866, "one-shot HSE06": -2.497, "HSE06": -2.503}, {"member": "n = 2", "note": "A film that we count as having left this phase is 0.14 J/m² lower in r²SCAN+rVV10. Any faces with which it leaves its phase are passed over, so its faces needn't be those that it has at other thicknesses. The bare film that its change counts from is only metastable, 0.54 J/m² over one that has left the phase, in r²SCAN+rVV10.", "r²SCAN+rVV10": -2.855, "r²SCAN": -2.761, "PBEsol": -2.524, "LDA": -2.918, "one-shot HSE06": -2.593, "HSE06": -2.594}], "agreement": {"margin": 0.03, "all methods": {"on_each_member's_sign": {"agree": 2, "disagree": 0}, "on_each_pair's_order": {"agree": 1, "disagree": 0}}, "r²SCAN against r²SCAN+rVV10": {"on_each_member's_sign": {"agree": 2, "disagree": 0}, "on_each_pair's_order": {"agree": 1, "disagree": 0}, "mean_difference": 0.094, "mean_absolute_difference_as_percent_of_the_mean_size": 3.4, "mean_absolute_difference_in_changes_between_members_as_percent_of_their_mean_size": 0.0}, "PBEsol against r²SCAN+rVV10": {"on_each_member's_sign": {"agree": 2, "disagree": 0}, "on_each_pair's_order": {"agree": 1, "disagree": 0}, "mean_difference": 0.303, "mean_absolute_difference_as_percent_of_the_mean_size": 10.8, "mean_absolute_difference_in_changes_between_members_as_percent_of_their_mean_size": 48.3}, "LDA against r²SCAN+rVV10": {"on_each_member's_sign": {"agree": 2, "disagree": 0}, "on_each_pair's_order": {"agree": 1, "disagree": 0}, "mean_difference": -0.095, "mean_absolute_difference_as_percent_of_the_mean_size": 3.4, "mean_absolute_difference_in_changes_between_members_as_percent_of_their_mean_size": 55.2}, "one-shot HSE06 against r²SCAN+rVV10": {"on_each_member's_sign": {"agree": 2, "disagree": 0}, "on_each_pair's_order": {"agree": 1, "disagree": 0}, "mean_difference": 0.252, "mean_absolute_difference_as_percent_of_the_mean_size": 9.0, "mean_absolute_difference_in_changes_between_members_as_percent_of_their_mean_size": 17.2}, "HSE06 against r²SCAN+rVV10": {"on_each_member's_sign": {"agree": 2, "disagree": 0}, "on_each_pair's_order": {"agree": 1, "disagree": 0}, "mean_difference": 0.248, "mean_absolute_difference_as_percent_of_the_mean_size": 8.9, "mean_absolute_difference_in_changes_between_members_as_percent_of_their_mean_size": 21.6}}}, {"quantity": "the mean surface stress, in N/m", "methods_and_checks": ["Single points, in VASP unless another code is named, on r²SCAN+rVV10 structures that the learned potential PET-MAD searched, at 0 K with static nuclei. One-shot HSE06 is HSE06's energy and levels on r²SCAN+rVV10's orbitals, without self-consistency. It hasn't been checked against measurements. A search with twice the effort, from another seed, found a lower form, by over 0.02 J/m², in 3 of 34 films with an ending or moved ions that keep their phase. The largest gain was 0.09 J/m², or 8% of their mean surface energy. The records give the forms so found, but a film with no such start may have missed as much."], "members": [{"member": "n = 1", "note": "A film that we count as having left this phase is 0.61 J/m² lower in r²SCAN+rVV10. Any faces with which it leaves its phase are passed over, so its faces needn't be those that it has at other thicknesses. The bare film that its change counts from is only metastable, 0.54 J/m² over one that has left the phase, in r²SCAN+rVV10.", "r²SCAN+rVV10": 1.52}, {"member": "n = 2", "note": "A film that we count as having left this phase is 0.14 J/m² lower in r²SCAN+rVV10. Any faces with which it leaves its phase are passed over, so its faces needn't be those that it has at other thicknesses. The bare film that its change counts from is only metastable, 0.54 J/m² over one that has left the phase, in r²SCAN+rVV10.", "r²SCAN+rVV10": -1.58}]}]}